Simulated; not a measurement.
{"formula": "BaEuAsI", "space_group": "R3m", "property": "relaxed structure and formation energy", "method": {"name": "r²SCAN+rVV10", "program": "dft"}, "notes": ["A learned potential took the relaxation's first steps, and DFT finished it. No distortion of lower symmetry was looked for, except any that an order of spins or orbitals brings, so the crystal may be unstable against one.", "The hull is built from a list of measured and predicted phases of these elements, in the same method. Most of those were relaxed by a learned potential and then loosely by DFT, which in a few left the potential's cell as it was.", "Our list of phases has no other structure of this formula, so none was compared.", "r²SCAN can make the volume of a compound of divalent Eu 5% too small."], "caution": "Some of these results are doubtful; see the notes after them.", "values": {"formation_energy_eV_per_atom": -1.699, "energy_above_hull_meV_per_atom": 17, "cohesive_energy_eV_per_atom": 3.98, "band_gap_eV": 0.0, "states_at_fermi_level_per_eV_per_atom": 0.29, "unenhanced_sommerfeld_coefficient_mJ_per_K2_per_mol_of_atoms": 0.69, "density_g_per_cm3": 5.56, "volume_Å3_per_atom": 36.65, "magnetic_order": "ferromagnetic", "kind_of_order_is_decided_in_this_method": false, "net_moment_μB_per_formula_unit": 7.0, "formation_energy_with_spin_orbit_eV_per_atom": -1.693, "band_gap_with_spin_orbit_eV": 0.0, "states_at_fermi_level_with_spin_orbit_per_eV_per_atom": null, "dimensions_of_bonding": 3, "is_polar": true, "nearest_neighbours_Å": {"Eu–As": 3.05, "Ba–As": 3.21, "Eu–I": 3.45}, "neighbours": {"Ba": "3 As at 3.21 Å and 3 I at 3.64 Å [BaAs₃I₃ octahedron, angles 79 to 94°]", "Eu": "3 As at 3.05 Å and 3 I at 3.45 Å [EuAs₃I₃ octahedron, angles 84 to 99°]", "As": "3 Eu at 3.05 Å and 3 Ba at 3.21 Å", "I": "3 Eu at 3.45 Å and 3 Ba at 3.64 Å"}, "lowest_mixture_of_other_formulas": [{"formula": "Ba2AsI", "space_group": "R-3m", "share_of_atoms": 0.5, "formation_energy_eV_per_atom": -1.756, "structure_is_by_analogy": true}, {"formula": "Eu2AsI", "space_group": "R-3m", "share_of_atoms": 0.5, "formation_energy_eV_per_atom": -1.677, "structure_is_by_analogy": true}], "energy_above_that_mixture_meV_per_atom": 17}, "structure": {"cell": {"a": 4.62, "c": 23.79}, "sites": [["Ba", "3a", 0, 0, 0], ["Eu", "3a", 0, 0, 0.4706], ["As", "3a", 0, 0, 0.7419], ["I", "3a", 0, 0, 0.2291]], "relaxed_in": "r²SCAN+rVV10", "before_relaxation": {"source": "a calculated one from the Open Quantum Materials Database", "space_group": "R3m", "cell": {"a": 4.663, "c": 24.169}, "sites": [["Ba", "3a", 0, 0, 0], ["Eu", "3a", 0, 0, 0.4687], ["As", "3a", 0, 0, 0.7407], ["I", "3a", 0, 0, 0.2266]]}}, "notes_on_the_results": {"notes": ["The values with spin–orbit coupling rest on a further run, with no atom moved and the spins started along c. All the others leave it out. The states vary steeply with energy near the Fermi level, so their average can be far from the density at that level itself.", "The states at the Fermi level are averaged over about 0.1 eV. Its bands overlap so little that this average may be what gives it most of them, so they and the Sommerfeld coefficient are only rough.", "Through its 3 As and 3 I, Ba shares edges with 6 Ba and 6 Eu, and corners with 6 Eu. Through its 3 As and 3 I, Eu shares edges with 6 Ba and 6 Eu, and corners with 6 Ba.", "The formation energy is relative to bcc Ba, distorted bcc Eu (antiferromagnetic in r²SCAN+rVV10), grey As and solid I₂.", "The magnetic order is undecided, since the lowest states are too close to rank with confidence.", "Any gap is under 0.05 eV, as the valence and conduction bands touch or nearly do. r²SCAN puts europium's filled 4f states too high, which often closes a gap, and then makes its magnetic order unreliable. In that functional the crystal's electrons nearly fill whole bands, so the real one may well be a semiconductor.", "With spin–orbit coupling it has no gap, as the valence and conduction bands, of both spins together, touch. Without it there is none, as they overlap by at least 0.02 eV.", "r²SCAN+rVV10 can choose the wrong magnetic order in a metal."], "on_the_method": {"known_error": "On compounds with a large volume per atom in our tests, it missed measured formation enthalpies by 0.06 eV per atom and volumes by 1.7% on average. Its competing phases and elements may have used any of our builds. Put on one zero, their energies agreed within 0.13 meV per atom in nine of ten, but about one magnetic run in fifty ended in another state."}}, "run_times": {"relaxation_and_ground_state": ["The learned potential PET-OMat, first guess at the structure, which DFT may not use (4 atoms): 7 s on 4 vCPUs (AMD EPYC).", "r²SCAN+rVV10 single point, 3 runs (spin-polarised): from 15 s (4 atoms, 256 k-points, light settings) to 20 s (4 atoms, 64 k-points) on 4 vCPUs (Intel Xeon), summing to 53 s.", "r²SCAN+rVV10 single point, 2 runs (8 atoms, 128 k-points, spin-polarised, light settings): 11 to 12 s each on 16 vCPUs (Intel Xeon).", "r²SCAN+rVV10 relaxation, 4 runs (spin-polarised): from 17 s (4 atoms, 256 k-points, 6 steps) to 47 s (8 atoms, 968 k-points, 3 steps) on 16 vCPUs (Intel Xeon), summing to 2.4 min.", "r²SCAN+rVV10 single point with band energies, 4 runs (4 atoms, 1,936 k-points, spin-polarised): from 20 s (bands at 5 k-points) to 61 s (bands at 522 k-points) on 16 vCPUs, summing to 2.5 min.", "r²SCAN+rVV10 single point with density of states (4 atoms, 1,323 k-points, spin-polarised): 65 s on 16 vCPUs (Intel Xeon).", "r²SCAN+rVV10+SOC single point with density of states (4 atoms, 1,323 k-points): 6.0 min on 16 vCPUs (Intel Xeon).", "r²SCAN+rVV10+SOC single point with band energies (4 atoms, 1,323 k-points, bands at 15 k-points): 1.7 min on 16 vCPUs (Intel Xeon).", "Together these used 3.8 vCPU-hours."]}}